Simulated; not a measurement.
{"formula": "Ni2InS3", "space_group": "Pc", "property": "band gap", "method": {"name": "HSE06, without phonons or spin–orbit coupling", "program": "dft", "known_error": "In our tests on 44 magnetic insulators of 3d metals, HSE06 missed the measured gap, mostly an edge of absorption, by 0.7 eV on average, and was usually too wide."}, "notes": ["Whether the gap is direct is judged in the zone of the magnetic cell, which is twice as large as the crystal's primitive cell and folds its bands.", "HSE06 can open a false gap in a magnetic chalcogenide, pnictide or intermetallic compound of V, Cr, Fe, Co or Ni that is really a metal, or make a real gap far too wide: in one of our tests three times the measured one.", "HSE06 with spin–orbit coupling isn't set up here for magnets.", "Spin–orbit coupling, which is left out, may change this gap.", "The remaining notes are on the crystal's structure and ground state.", "r²SCAN can give a metal moments that are too large, or that the real one lacks, and can choose the wrong order."], "caution": "The crystal's structure or ground state is in some doubt; see the notes after the results.", "structure": {"cell": {"a": 6.529, "b": 11.343, "c": 7.596, "beta": 124.89}, "sites": [["Ni", "2a", 0, 0.0009, 0], ["Ni", "2a", 0.0555, 0.3284, 0.5359], ["Ni", "2a", 0.5147, 0.4906, 0.0112], ["Ni", "2a", 0.5219, 0.1802, 0.996], ["In", "2a", 0.0177, 0.3401, 0.0163], ["In", "2a", 0.5227, 0.1549, 0.5109], ["S", "2a", 0.2501, 0.1552, 0.6432], ["S", "2a", 0.2681, 0.153, 0.108], ["S", "2a", 0.2974, 0.4882, 0.6542], ["S", "2a", 0.7657, 0.3458, 0.615], ["S", "2a", 0.7735, 0.3355, 0.1714], ["S", "2a", 0.7883, 0.0237, 0.1446]], "relaxed_in": "r²SCAN", "starting_structure": "a calculated one from the Open Quantum Materials Database"}, "values": {"band_gap_eV": 0.08, "gap_type": "direct", "least_direct_gap_eV": 0.08, "band_gap_with_spin_orbit_eV": null}, "ground_state": {"method": "r²SCAN", "program": "dft", "energy_above_hull_meV_per_atom": 68, "band_gap_eV": 0.0, "magnetic_order": "antiferromagnetic"}, "notes_on_the_results": {"notes": ["The remaining notes are on the crystal's structure and ground state.", "The crystal's relaxation began in space group Cc with 12 atoms in the primitive cell, and didn't keep that symmetry.", "The ground state's bands, in r²SCAN, touch or overlap only slightly, and that functional can close a real gap."]}, "run_times": {"this_property": ["HSE06 single point with band energies, 10 runs (48 atoms, 6 k-points, spin-polarised): from 4.2 min (bands at 4 k-points) to 10 min (bands at 15 k-points) on 32 vCPUs, summing to 65 min.", "PBEsol+U single point, 2 runs (48 atoms, 4 k-points, spin-polarised): 29 to 51 s each on 4 vCPUs (AMD EPYC).", "PBEsol+U search for the lowest filling of the orbitals (48 atoms, 4 k-points, spin-polarised, light settings): 2.9 min on 16 vCPUs (AMD EPYC).", "Together these used 36 vCPU-hours."]}}